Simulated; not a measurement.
{"formula": "InAl3As4", "space_group": "P-43m", "property": "Bader charges", "method": {"name": "r²SCAN, with Bader's analysis of the density", "program": "our DFT code", "known_error": "In our tests on over 100 crystals, our DFT code's and VASP's mean charges of an element differed by 0.01 e in the median, and by about 0.3 e at most, in perchlorates, where our DFT code's match a calculation with all the electrons."}, "notes": ["A Bader charge is not an oxidation state: in a salt it's usually smaller, and in an alloy it also counts how the atoms share the space.", "Our own script averages the atoms' charges, and gives any maximum of the density on a bond between two like atoms of a non-metal or metalloid to those atoms.", "The remaining notes are on the crystal's structure and ground state.", "The gap in r²SCAN is typically 20 to 30% too narrow, by our tests."], "values": {"mean_charges_e": {"In": 0.83, "Al": 2.07, "As": -1.76}, "mean_basin_volumes_Å3": {"In": 22.3, "Al": 7.6, "As": 37.0}}, "structure": {"cell": {"a": 5.78}, "sites": [["In", "1a", 0, 0, 0], ["Al", "3c", 0, 0.5, 0.5], ["As", "4e", 0.2606, 0.2606, 0.2606]], "relaxed_in": "r²SCAN", "starting_structure": "an ordered model of a disordered alloy, made by putting other elements into a structure from the Materials Project or the Crystallography Open Database and relaxing it with the learned potential PET-OMat"}, "ground_state": {"method": "r²SCAN", "program": "our DFT code", "energy_above_hull_meV_per_atom": 11, "magnetic_order": "none"}, "run_times": {"this_property": ["Our DFT code, r²SCAN single point with Bader charges (8 atoms, 256 k-points): 7 s on 4 vCPUs (AMD EPYC)."]}}